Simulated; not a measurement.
{"formula": "BaAu2Ga2Sn", "space_group": "P-3m1", "property": "orbital make-up of the electronic states", "method": {"name": "r²SCAN, with Löwdin's projections of the states", "program": "our DFT code", "known_error": "In our tests on 61 crystals, our DFT code and VASP agreed within 0.05 eV on a centre and 1 point on a share nine times in ten, but another choice of orbitals often changes a share by 10 to 60% of itself, and typically moves a centre by 0.1 eV, or by 0.3 for an early metal's d and 0.7 for a metal's p."}, "notes": ["Our DFT code projects the states on free atoms' orbitals, made orthogonal by Löwdin's method, and our own script averages over energy, so counts and shares are approximate.", "A shell's centre is the mean energy of the middle 80% of its filled states, over all its element's atoms, and its marks are the means around their 10% and 90% points. Its count includes its share of the bonds, so a formally empty shell has one too.", "Energies are from the Fermi level, and states are counted down to −12 eV, or −17 for Ba 5p, Ga 4s, Ga 4p, Sn 5s and Sn 5p. A shell may have gaps between its marks, so its centre is a mean and needn't be a level. Weight in a distant band can pull a mark far out, and the centre too.", "Densities of states are of both spins, and are converged to about 5%, except beside narrow peaks and in dips. Those at the Fermi level are averaged over about 0.1 eV, so beside a steep edge they take in its tail.", "The rest of the states lies in shells that aren't named, such as most elements' outer s, or in no orbital, as between the atoms. Most metals' empty p shells aren't projected on, so their neighbours' counts and shares take in part of that weight.", "The empty d shell of Ba is projected on for the shares, and not for the counts.", "The d shell of Ba is wide enough to take in part of the neighbours' states, so its weight at the Fermi level can be too high.", "These states are calculated without spin–orbit coupling, which would split Au 5d, Ba 5p and Sn 5p."], "structure": {"cell": {"a": 4.526, "c": 8.094}, "sites": [["Ba", "1a", 0, 0, 0], ["Au", "2d", "1/3", "2/3", 0.318], ["Ga", "2d", "1/3", "2/3", 0.7294], ["Sn", "1b", 0, 0, 0.5]], "relaxed_in": "r²SCAN", "starting_structure": "a calculated one from the Alexandria database"}, "values": {"filled_shells": {"Ba 5p": {"electrons_per_atom": 5.9, "centre_eV": -13.82, "lower_mark_eV": -14.0, "upper_mark_eV": -13.3}, "Au 5d": {"electrons_per_atom": 9.6, "centre_eV": -4.97, "lower_mark_eV": -6.2, "upper_mark_eV": -3.8}, "Ga 4s": {"electrons_per_atom": 1.5, "centre_eV": -5.96, "lower_mark_eV": -8.9, "upper_mark_eV": -1.6}, "Ga 4p": {"electrons_per_atom": 2.3, "centre_eV": -3.14, "lower_mark_eV": -8.3, "upper_mark_eV": -0.5}, "Sn 5s": {"electrons_per_atom": 1.5, "centre_eV": -7.02, "lower_mark_eV": -10.1, "upper_mark_eV": -1.8}, "Sn 5p": {"electrons_per_atom": 2.6, "centre_eV": -3.64, "lower_mark_eV": -7.9, "upper_mark_eV": -0.6}}, "states_at_the_fermi_level_per_eV_per_atom": 0.39, "mean_states_per_eV_per_atom_in_ranges_from_the_fermi_level": {"−1.5 to 0 eV": 0.42, "−0.3 to 0 eV": 0.38, "0 to 0.3 eV": 0.39, "0 to 1.5 eV": 0.42}, "shares_at_the_fermi_level_percent": {"Ga 4p": 36, "Ba 5d": 22, "Sn 5p": 17, "Au 5d": 8, "Ga 4s": 4, "Sn 5s": 4, "the rest": 9}, "states_at_the_fermi_level_per_eV_per_atom_of_its_element": {"Ba 5d": 0.51, "Au 5d": 0.094, "Ga 4s": 0.047, "Ga 4p": 0.42, "Sn 5s": 0.093, "Sn 5p": 0.4}}, "ground_state": {"method": "r²SCAN", "program": "our DFT code", "energy_above_hull_meV_per_atom": 120, "magnetic_order": "none"}, "notes_on_the_results": {"notes": ["Within 1.5 eV of the Fermi level the density of states, per eV and atom and averaged over about 0.1 eV, is highest (0.52) at −0.80 eV. Within 1.5 eV of the Fermi level it is lowest (0.34) at −1.15 eV."]}, "run_times": {"this_property": ["Our DFT code, r²SCAN single point with density of states, 2 runs (6 atoms, 405 k-points, 2,312-point k-mesh for the density of states): 10 to 16 s each on 16 vCPUs (Intel Xeon).", "Of these, the runs added for the analysis of the shells (methods run: r²SCAN) used 4.3 vCPU-minutes.", "Of these, the runs added for the analysis of the Fermi level (methods run: r²SCAN) used 2.7 vCPU-minutes.", "A calculation may also rest on runs that weren't added for it."]}}